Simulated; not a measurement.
{"formula": "BaZrS3", "space_group": "Pnma", "property": "point defect", "of": {"defect": "Pr on Ba's site"}, "method": {"name": "r²SCAN+rVV10 supercell at one k-point, searched from several starting structures in PBEsol, corrected for its size, and set against HSE06's band edges, with the 4f electrons of Pr held in the core, as many as Pr³⁺ has", "program": "VASP 6.6.1, with our DFT code for the band edges and the permittivity, and pydefect 0.10.1 for the correction", "known_error": "This sort of defect wasn't checked systematically, but donors' levels deeper than 0.1 eV were 0.4 eV from measured ones on average, and anion vacancies' 0.6 eV; any level at which the 4f shell of Pr gains or loses an electron is missing, and so is any charge that needs one; formation energies were 0.5 eV off for Schottky and Frenkel pairs, nearly all in halides, and a like calculation of neutral oxygen vacancies was 0.8 eV off."}, "notes": ["Charges from +1 to −1 were calculated, in a supercell of 60 atoms whose images lie 10.0 Å apart. There, at one mean-value k-point, away from Γ, VASP relaxed ten defect structures with PBEsol, and then, with r²SCAN+rVV10, the best at each charge that the defect held. A relaxation stops, often at its first step in the second functional, once it is predicted to gain under 4 meV more in the first or 8 meV in the second, and that gain is counted. One that runs out of steps may have up to 50 meV left. The size correction (after Kumagai and Oba) uses a static permittivity of 59 to 66 by axis.", "Only the nearest neighbours are listed, so longer bonds may be left out.", "The remaining notes are on the crystal's structure and ground state.", "The gap in r²SCAN+rVV10 is typically 20 to 30% too narrow, by our tests."], "caution": "Some of these results are doubtful; see the notes after them.", "values": {"host_band_gap_eV": 1.81, "stable_charges": [1, 0], "transition_levels": [{"charges": "+1/0", "above_valence_band_eV": 1.81, "below_conduction_band_eV": 0.0, "kind": "shallow donor"}], "formation_energy_with_fermi_level_at_valence_band_top_eV": {"+1": -1.71, "0": 0.1}, "formation_energy_with_fermi_level_in_mid_gap_eV": -0.8, "growth_for_these_energies": {"favours_the_defect": "most", "chemical_potentials_from_elements_at_0_K_eV": {"Pr": -3.01, "Ba": -2.95}, "in_equilibrium_with": ["solid ZrS (structure by analogy)", "solid Pr₂ZrS₅ from the Materials Project"]}}, "structure": {"cell": {"a": 7.098, "b": 9.993, "c": 7.011}, "sites": [["Ba", "4c", 0.0467, 0.25, 0.4902], ["Zr", "4a", 0, 0, 0], ["S", "4c", 0.4951, 0.25, 0.5633], ["S", "8d", 0.2105, 0.533, 0.7105]], "relaxed_in": "r²SCAN+rVV10", "starting_structure": "a calculated one from the Materials Project"}, "ground_state": {"method": "r²SCAN+rVV10", "program": "our DFT code", "energy_above_hull_meV_per_atom": 0, "magnetic_order": "none"}, "notes_on_the_results": {"notes": ["Aligned by the mean electrostatic potential, HSE06's valence-band top lies 0.35 eV below r²SCAN+rVV10's, and its conduction-band bottom 0.13 eV above r²SCAN+rVV10's, whose gap is 1.33 eV with the supercell's settings. Unless it is said below, a deep level stays put while those edges move, so its depth changes by that edge's shift.", "The level (+1/0) is shallow: no deeper state of its electron was found by a search that began in PBEsol, and a hydrogen-like model with a calculated band mass of 0.36 free-electron masses binds it by under 0.01 eV.", "At a charge of +1, it has 8 S at 2.93 to 3.31 Å, where Ba had 8 S at 3.15 to 3.43 Å, and lies 0.3 Å off the site.", "The 4f electrons of Pr are held in the core, so any band edge, level or trapping that they would bring is left out. At a charge of −1 the extra electrons spread widely from each of the search's usual starting structures that settled in PBEsol, whose conduction band lies too low. So four distorted starting structures were relaxed again at a k-point where that band lies 0.60 eV higher. None gave a settled structure with those electrons localised in the gap. A DX centre isn't ruled out.", "With the Fermi level less than 1.71 eV above the valence-band top its energy is below zero, so it would form until it had pushed the Fermi level back."]}, "run_times": {"this_property": ["Our DFT code, r²SCAN single point, 2 runs (20 atoms): 14 s (24 k-points) and 29 s (90 k-points) on 4 vCPUs (Intel Xeon 6975P-C).", "Our DFT code, r²SCAN single point with band energies, 4 runs (20 atoms): from 12 s (32 k-points, bands at 4 k-points) to 36 s (24 k-points, bands at 57 k-points) on 4 vCPUs, summing to 1.8 min.", "Our DFT code, HSE06 single point with band energies (20 atoms, 32 k-points, bands at 4 k-points): 2.2 min on 32 vCPUs (AMD EPYC).", "Our DFT code, r²SCAN DFPT Γ-point phonons, permittivity and Born charges with their ground state (20 atoms, 72 k-points, further k-points of its own for the field's response): 2.7 min on 16 vCPUs (AMD EPYC).", "pydefect, finite-size charge corrections, 9 runs: 2 to 4 s each on 4 vCPUs (AMD EPYC), summing to 30 s.", "Its runs, timed or not, include those on the perfect crystal, and any on an element, but not those behind its hull of competing phases."]}}